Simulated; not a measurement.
{"formula": "Y2ScRu", "space_group": "Imm2", "property": "plasma frequency and Fermi velocity", "method": {"name": "r²SCAN", "program": "The DFT code and BoltzTraP2 26.3.1", "known_error": "In our tests on 28 metals, its plasma frequencies missed the measured ones by 13% in the median and were mostly too high, most of all in the magnets Fe and FeSn, at 1.7 and 2.6 times the measured."}, "notes": ["BoltzTraP2 interpolated the bands from 408 irreducible k-points. The sums over the Fermi surface are at 300 K, without spin–orbit coupling. The plasma frequency is Drude's, unscreened. All electrons are taken to have one mean free path λ, which isn't calculated. Correlations that make electrons heavier are left out."], "structure": {"cell": {"a": 3.485, "b": 5.196, "c": 10.715}, "sites": [["Y", "2a", 0, 0, 0], ["Y", "2b", 0, 0.5, 0.1997], ["Sc", "2a", 0, 0, 0.3915], ["Ru", "2b", 0, 0.5, 0.7091]], "relaxed_in": "r²SCAN", "starting_structure": "a calculated one from the Alexandria database"}, "values": {"plasma_frequency_eV": 3.26, "rms_fermi_velocity_1e5_m_per_s": 3.4, "resistivity_times_mean_free_path_1e-16_ohm_m2": 16.6, "lowest_plasma_frequency_eV": 2.59, "highest_plasma_frequency_eV": 3.64, "resistivity_times_mean_free_path_along_best_axis_1e-16_ohm_m2": 12.6, "resistivity_times_mean_free_path_along_worst_axis_1e-16_ohm_m2": 25.5}, "ground_state": {"method": "r²SCAN", "program": "dft", "energy_above_hull_meV_per_atom": 90, "magnetic_order": "none"}, "notes_on_the_results": {"notes": ["The plasma frequency is 3.64 eV along b, 3.44 along a and 2.59 along c, with a root mean square of 3.26. On their own k-mesh, these sums have 0.85 states per eV and atom at the Fermi level.", "The resistivity times λ is 12.6 × 10⁻¹⁶ Ω m² along b, 15.9 along a and 25.5 along c, with a harmonic mean of 16.6.", "The remaining notes are on the crystal's structure and ground state.", "Another structure of this formula, one from Alexandria in space group Pnma, lies 70 meV per atom below the crystal."]}, "run_times": {"this_property": ["r²SCAN single point with band energies, 3 runs (4 atoms, 480 k-points): from 23 s (bands at 320 k-points) to 37 s (bands at 408 k-points) on 4 vCPUs (Intel Xeon), summing to 88 s.", "BoltzTraP2, band interpolation and Boltzmann transport, 2 runs (4 atoms, 4 bands): 3 s (162 irreducible k-points) and 4 s (408 irreducible k-points) on 4 vCPUs (Intel Xeon).", "Together these used 6.3 vCPU-minutes."]}}